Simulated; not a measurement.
{"formula": "LaFe9Al4", "space_group": "I4/mcm", "property": "magnetic ground state among collinear orders", "method": {"name": "r²SCAN", "program": "dft", "known_error": "On metals of V to Ni other than oxides and halides in our tests, it told rightly whether a magnet has a net moment or is an antiferromagnet in 82 of 96, made strong magnets' net moments 14% too large on average, and gave moments to 13 of 22 that have no magnetic order. Its competing phases and elements may have used any of our builds. Put on one zero, their energies agreed within 0.13 meV per atom in nine of ten, but about one magnetic run in fifty ended in another state."}, "notes": ["The moments are spins alone, and a site's is that within a sphere whose radius is about 0.4 of its atom's shortest bond.", "A label such as Fe1 counts that element's sites, in the structure's order.", "Moments that are too large can reverse the polarisation's sign, as they do in iron.", "r²SCAN puts the magnetic metals Cr, Fe and Co too low in energy beside many of their compounds, so one that has been made can seem unstable, most of all where that element is among its competing phases.", "In our tests r²SCAN made most magnetic metals' net moments too large, a few by over half. A weak moment can be several times too large, and even a large one may not be real."], "caution": "Some of these results are doubtful; see the notes after them.", "values": {"magnetic_order": "ferromagnetic", "kind_of_order_is_decided_in_this_method": true, "net_moment_μB_per_formula_unit": 20.51, "magnetisation_T": 1.18, "site_moments_μB": {"La": -0.33, "Fe1": 2.4, "Fe2": 2.62, "Fe3": 2.54, "Al": -0.14}, "spin_polarisation_at_fermi_level_percent": -23, "list_of_orders": [{"order": "parallel spins", "energy_meV_per_magnetic_atom": 0}, {"order": "spins opposed in none of the Fe1–Fe3 pairs at 2.42 Å, all of the Fe2–Fe2 pairs at 2.51 Å and none of the Fe3–Fe3 pairs at 2.53 Å", "energy_meV_per_magnetic_atom": 36}, {"order": "spins opposed in none of the Fe1–Fe3 pairs at 2.42 Å, none of the Fe2–Fe2 pairs at 2.51 Å and 2/3 of the Fe3–Fe3 pairs at 2.53 Å", "energy_meV_per_magnetic_atom": 65}, {"order": "spins opposed in all of the Fe1–Fe3 pairs at 2.42 Å, none of the Fe2–Fe2 pairs at 2.51 Å and none of the Fe3–Fe3 pairs at 2.53 Å", "energy_meV_per_magnetic_atom": 104}]}, "structure": {"cell": {"a": 8.283, "c": 11.811}, "sites": [["La", "4a", 0, 0, 0.25], ["Fe", "4d", 0, 0.5, 0], ["Fe", "16k", 0.0601, 0.206, 0], ["Fe", "16l", 0.1085, 0.6085, 0.3255], ["Al", "16l", 0.1832, 0.6832, 0.1221]], "relaxed_in": "r²SCAN", "starting_structure": "a calculated one from the Alexandria database"}, "ground_state": {"method": "r²SCAN", "program": "dft", "energy_above_hull_meV_per_atom": 55}, "notes_on_the_results": {"notes": ["By their coarse meshes of k-points, the list's energies can be several meV off.", "The polarisation is averaged over about 0.1 eV, and is negative since it favours the minority spin.", "The opposed moments on La are too small to count in the order's name, and over 0.5 μB they would make it ferrimagnetic.", "This is the lowest state found from 26 collinear starts. The list's distances and energies, per Fe, are from rougher runs with fewer k-points, on the structure relaxed from parallel spins. With the two compared states relaxed and with the full k-points, the best other state lies 23 meV per Fe higher. The list leaves out further states, from +101 up."]}}